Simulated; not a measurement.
{"formula": "Cs2NaYF6", "space_group": "Fm-3m", "property": "Seebeck coefficient against doping and temperature", "of": {"carriers": "holes"}, "method": {"name": "Boltzmann equation at a constant relaxation time, on HSE06's bands with spin–orbit coupling, as our own script fitted them to its levels and r²SCAN's", "program": "The DFT code and BoltzTraP2 26.3.1", "known_error": "In our only tests with gaps over 1 eV in r²SCAN, on three oxides and TiCoSb, whose gaps reach 2.2 eV, it fell short of all 14 measured coefficients, typically by a third."}, "notes": ["BoltzTraP2 interpolated the bands from 36 k-points that symmetry leaves distinct, and misses further points near the edges by about 3 meV.", "Each mass is that of one parabolic band with as many holes and the same conductivity or Seebeck coefficient.", "While one sign of carrier conducts, the coefficient depends on how the relaxation time changes with energy, and not on its length. The second set of values has scattering in proportion to the density of states, which in doped crystals missed measurements by more, nearly always falling short, and sometimes had the wrong sign.", "Doping only moves the Fermi level in the static crystal's bands, which is crude at 10²¹ per cm³. Phonon drag and polarons are left out, and whether the crystal can be so doped or so heated isn't calculated.", "The remaining notes are on the crystal's structure and ground state.", "The gap of a halide in r²SCAN is typically 25 to 35% too narrow, by our tests."], "caution": "Some of these results are doubtful; see the notes after them.", "values": {"net_doping_per_cm3": [1e+18, 1e+19, 1e+20, 1e+21], "seebeck_coefficient_microvolt_per_K": {"300 K": [798, 600, 403, 221], "600 K": [906, 707, 509, 314], "900 K": [943, 745, 546, 348]}, "seebeck_coefficient_with_scattering_by_density_of_states_microvolt_per_K": {"300 K": [714, 515, 318, 128], "600 K": [834, 636, 438, 245], "900 K": [895, 696, 498, 302]}, "conductivity_over_relaxation_time_1e18_per_ohm_m_s": {"300 K": [0.0032, 0.032, 0.32, 2.8], "600 K": [0.0019, 0.019, 0.19, 1.8], "900 K": [0.0015, 0.015, 0.15, 1.4]}, "fermi_level_below_the_valence_band_top_eV": {"300 K": [-0.18, -0.12, -0.06, 0.0], "600 K": [-0.43, -0.31, -0.2, -0.07], "900 K": [-0.7, -0.52, -0.34, -0.16]}, "conductivity_mass_in_electron_masses": {"300 K": [8.8, 8.8, 8.9, 10], "600 K": [15, 15, 15, 15], "900 K": [19, 19, 19, 19]}, "seebeck_mass_in_electron_masses": {"300 K": [11, 11, 11, 11], "600 K": [12, 12, 12, 12], "900 K": [11, 11, 11, 11]}, "highest_power_factor_over_relaxation_time_1e10_W_per_m_K2_s": {"300 K": 14, "600 K": 18, "900 K": 18}, "doping_at_that_power_factor_per_cm3": {"300 K": 1e+21, "600 K": 1e+21, "900 K": 1e+21}, "seebeck_coefficient_at_that_power_factor_microvolt_per_K": {"300 K": 221, "600 K": 314, "900 K": 348}, "gap_of_these_bands_eV": 9.23}, "structure": {"cell": {"a": 9.025}, "sites": [["Cs", "8c", 0.25, 0.25, 0.25], ["Na", "4a", 0, 0, 0], ["Y", "4b", 0.5, 0.5, 0.5], ["F", "24e", 0.2589, 0, 0]], "relaxed_in": "r²SCAN", "starting_structure": "a calculated one from the Materials Project"}, "ground_state": {"method": "r²SCAN", "program": "dft", "energy_above_hull_meV_per_atom": 0, "magnetic_order": "none"}, "notes_on_the_results": {"notes": ["The holes are so heavy that they may hop rather than move in bands, which the calculation assumes.", "The bands are r²SCAN's, corrected by a fit to HSE06's own levels at 36 k-points. Near the edges the fit misses a point that is left out of it by about 10 meV, on average.", "The bands have a gap of 9.23 eV, against a gap of 8.08 eV in r²SCAN with spin–orbit coupling.", "Within 0.3 eV of their top, the valence bands have maxima at a point near k = (0.11, 0.11, 0.11) (one valley), at Γ (one valley, shared by 2 bands, 0.04 eV lower), at Γ (one valley, 0.09 eV lower), at L (4 valleys, 0.11 eV lower) and further off at other points. Here k is in the reciprocal axes of the conventional cell. Valleys with a barrier of under 15 meV between them count as one.", "The highest power factor is sought among the dopings of 10¹⁷ to 10²¹ per cm³ that give the coefficient the carriers' own sign, and leave the Fermi level within 0.5 eV of the gap. At 300, 600 and 900 K it is still rising at one of those limits."]}, "run_times": {"this_property": ["r²SCAN+SOC single point with band energies, 2 runs (10 atoms, 4×4×4 k-mesh): 5 s (bands at 16 k-points) and 12 s (bands at 34 k-points) on 16 vCPUs (AMD EPYC).", "r²SCAN+SOC single point with band energies, 3 runs (10 atoms, 4×4×4 k-mesh): from 8 s (bands at 4 k-points) to 13 s (bands at 10 k-points) on 4 vCPUs (AMD EPYC), summing to 32 s.", "Gaussian-process model of a hybrid's correction to the bands, 3 runs: 1 s each on 4 vCPUs (Intel Xeon), summing to 3 s.", "HSE06+SOC single point with band energies, 2 runs (10 atoms, 3×3×3 k-mesh, light settings): 41 s (bands at 9 k-points) and 70 s (bands at 23 k-points) on 16 vCPUs (AMD EPYC).", "BoltzTraP2, band interpolation and Boltzmann transport (10 atoms, 21 bands, 36 irreducible k-points): 9 s on 4 vCPUs (Intel Xeon).", "BoltzTraP2, band interpolation and search for valleys (10 atoms, 21 bands, 36 irreducible k-points): 2 s on 4 vCPUs (Intel Xeon).", "Together these used 37 vCPU-minutes."]}}